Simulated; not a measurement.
{"formula": "Mn3Fe2RhAs3", "space_group": "Amm2", "property": "electric field gradients and quadrupole couplings", "method": {"name": "r²SCAN", "program": "dft", "known_error": "In our tests on 74 crystals, none a known magnet or with a U, 83 quadrupole couplings lay typically 10% from the measured ones, but small ones can be far off, and in four salts with nearly degenerate d orbitals Fe's Mössbauer splittings were mostly 1.6 to 3 times too large."}, "notes": ["The gradients are for atoms at rest. Vzz is the tensor's principal value of largest size. A coupling is the size of eQVzz/h, for the isotope's tabulated quadrupole moment Q (Stone, IAEA, INDC(NDS)-0833, 2021). A site's number counts its element's sites in the structure's order.", "The gradients are those of the magnetic state, whose order, uneven filling of the orbitals or slight distortion can give a site a gradient or an asymmetry that the structure's symmetry forbids. Where it makes a site's atoms differ, the largest is given. An NQR line leaves out the hyperfine field of that order, which would split it.", "The remaining notes are on the crystal's structure and ground state.", "r²SCAN puts the magnetic metals Cr, Fe and Co too low in energy beside many of their compounds, so one that has been made can seem unstable, most of all where that element is among its competing phases.", "r²SCAN can give a metal moments that are too large, or that the real one lacks, and can choose the wrong order.", "r²SCAN's large moments on Mn made several metals' volumes over 5% too large in our tests."], "caution": "Some of these results are doubtful; see the notes after them.", "values": {"sites": {"Mn1": {"Vzz_1e21_V_per_m2": -1.96, "asymmetry": 0.9, "isotope": "55Mn", "quadrupole_coupling_size_MHz": 15.6, "highest_NQR_line_MHz": 4.21}, "Mn2": {"Vzz_1e21_V_per_m2": -1.97, "asymmetry": 0.84, "isotope": "55Mn", "quadrupole_coupling_size_MHz": 15.7, "highest_NQR_line_MHz": 4.28}, "Fe": {"Vzz_1e21_V_per_m2": -3.54, "asymmetry": 0.74}, "Rh": {"Vzz_1e21_V_per_m2": -2.07, "asymmetry": 0.36}, "As1": {"Vzz_1e21_V_per_m2": -4.98, "asymmetry": 0.18, "Vzz_axis": "along a", "isotope": "75As", "quadrupole_coupling_size_MHz": 37.5, "highest_NQR_line_MHz": 18.8}, "As2": {"Vzz_1e21_V_per_m2": 1.28, "asymmetry": 0.91, "Vzz_axis": "along a", "isotope": "75As", "quadrupole_coupling_size_MHz": 9.63, "highest_NQR_line_MHz": 5.44}}}, "structure": {"cell": {"a": 3.463, "b": 11.145, "c": 6.496}, "sites": [["Mn", "2a", 0, 0, 0], ["Mn", "4d", 0, 0.2077, 0.4085], ["Fe", "4e", 0.5, 0.1282, 0.7375], ["Rh", "2b", 0.5, 0, 0.3513], ["As", "2a", 0, 0, 0.614], ["As", "4e", 0.5, 0.1676, 0.1063]], "relaxed_in": "r²SCAN", "starting_structure": "a calculated one, made by putting other elements into a structure from the Materials Project or the Crystallography Open Database and relaxing it with the learned potential PET-OMat"}, "ground_state": {"method": "r²SCAN", "program": "dft", "energy_above_hull_meV_per_atom": 57, "magnetic_order": "ferromagnetic"}, "notes_on_the_results": {"notes": ["At As2, a coarser mesh of k-points changes the gradient by 7%.", "By Löwdin's projections, As1's p orbital along the axis of Vzz holds 1.28 electrons, and the two across it 1.30 each on average; As2's p orbital along the axis of Vzz holds 1.34 electrons, and the two across it 1.34 each on average. These counts move charge from anions to cations, so they compare only between sites with like neighbours, and to about 0.03 electron. In our tests an imbalance of under 0.2 electron followed the gradient poorly.", "At Mn1, Mn2, Fe and Rh, a coarser mesh of k-points may change the gradient by up to a quarter, or by 0.04 × 10²¹ V/m² where it is small.", "Where the asymmetry is near 1, Vzz's sign and axis say little."]}, "run_times": {"this_property": ["r²SCAN single point with electric field gradients, 2 runs (9 atoms, spin-polarised): 2.5 min (1,440 k-points) and 4.5 min (3,072 k-points) on 16 vCPUs (AMD EPYC).", "r²SCAN single point (9 atoms, 672 k-points, spin-polarised): 68 s on 16 vCPUs (AMD EPYC).", "Together these used 2.1 vCPU-hours."]}}